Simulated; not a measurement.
{"property": "core-level binding energies and their shifts (XPS)", "surface": "bare GaAs(110)", "species": "NF3 (nitrogen trifluoride), after a reaction on the surface. It is split into FN (bonded to the surface's As and Ga) and 2 × F (bonded to the surface's Ga). Within the adsorbate 2 F–N bonds opened. Within the slab 1 As–Ga bond opened.", "structure_from": "r²SCAN+rVV10 in our DFT code relaxed it, after a search with a learned potential. That search was for the whole adsorbate and met this product on the way, so other products may lie lower, and the barrier to it wasn't calculated. In that functional it lies at -3.96 eV from the clean slab and the free adsorbate.", "series": ["Core levels of the products of the adsorption of fluorinating gases on bare GaAs(110), changing the gas", "Core levels of the products of the adsorption of the compounds MF3 on bare GaAs(110), changing the central atom M", "Core levels of the products of the adsorption of NF3 on the bare (110) faces of zinc-blende semiconductors, changing the compound"], "slab": "The slab was cut from the bulk crystal, with 5 atomic layers and a bare, relaxed back. The lowest 2 are held. Here its cell has 30 Ga, 30 As, N and 3 F in all, on 1.35 nm², which makes 0.74 of the added species per nm².", "definition": "A binding energy is the energy that takes one electron out of that atom's core shell, with the other electrons relaxed and the nuclei held, as in the main line of an X-ray photoelectron spectrum (XPS). It counts from the clean face's vacuum level, with the substrate's own lines held where they are on the clean face, as spectra are aligned in practice. A measured spectrum counts from the sample's Fermi level, and so lies several eV lower, so it's the distances between the lines here, the substrate's included, that compare with one. A shift is this line less the other, so that a positive one is a higher binding energy. Its initial-state part is the change in the depth of the shell's Kohn–Sham level without a hole, and its final-state part is the rest, which is negative where the hole is better screened. Satellites, multiplets and vibrations are left out.", "method": "Plane-wave PAW DFT in VASP 6.6.1, in r²SCAN, HSE06 and PBEsol, all on that one structure, with a cutoff of 450 eV, real-space projectors, Gaussian smearing of 0.05 eV, a shifted 2×2 mesh, and the Coulomb kernel cut off across the vacuum. The PAW files are Ga_d, As_GW, N_GW and F. Each energy is the difference of two self-consistent total energies, with and without the hole (ΔSCF). The hole is spherical and has no spin, and the rest of the core is frozen. The runs have no spin. The electron leaves the slab. Our own classical correction turns the thin slab, with a hole in every cell, into a thick solid with one hole. It treats the hole as a charge in a layered dielectric (after Komsa and Pasquarello, Phys. Rev. Lett. 110, 095505, 2013), whose permittivity is the slab's own answer to a field in r²SCAN. With a hole the bands' fillings are held, with few or no empty bands, so VASP's warnings of too few bands and of their order are expected. The energy is minimised until a step gains under 3 meV, or for at most 16 steps (twice, if those still gain over 30), in PBEsol from the ground state's orbitals, and then in each other functional from the last one's. That aims at the state which grows out of the ground state, though where the hole pulls an empty level down, electrons can drift into it. HSE06 took one point of that mesh, plus r²SCAN's change from there to the whole mesh. Charges are Bader's, from critic2, and count the hole's own. They're only a rough guide to a shift, since a hole makes its atom's basin swell, and the border between two atoms of one element moves easily. So a species' gain of Bader electrons overstates what the hole draws from the slab, most of all where its atom is bonded to the surface. A bond here is a distance within about 0.4 Å of the sum of two covalent radii.", "scale": "The calculation gives only differences, so each functional is made to match one measured line of each element, which no shift depends on: F 1s at 694.31 eV in HF gas (as given by Beach, 1985); N 1s at 405.52 eV in NH3 gas (as given by Jana and Herbert, 2023); Ga 2p3/2 at 1116.4 eV from the Fermi level in gallium (as given by the X-Ray Data Booklet), with HSE06 made to match r²SCAN on GaMe3 gas instead; As 3d5/2 at 41.7 eV from the Fermi level in arsenic (as given by the X-Ray Data Booklet), with HSE06 made to match r²SCAN on AsH3 gas instead. ", "known_errors": "Our lab check was on bare and ended faces of Si, Ge, diamond and SiC, small organic molecules on Si and Ge, and bare III–V faces. r²SCAN missed 31 measured shifts between two lines of one element in one sample by 0.12 eV on average, or 25% of their mean size (HSE06 by 0.12 eV and PBEsol by 0.14 eV), and by 0.6 at most, and had the right sign in 24 of the 25 of 0.2 eV or more. It missed 6 distances between lines of unlike elements by 0.17 eV on average, or 0.06% (HSE06 by 0.16 eV and PBEsol by 0.24 eV), and by 0.3 at most. In a change of those from one species or surface to another it missed by 0.23 eV, or 25% of the changes' mean size. That met our own marks. It had no case like this one, with such a species on this sort of substrate, so these values' errors may be larger. The scale of Ga and As is set in a metallic crystal, and carries over to other materials less well. On such scales r²SCAN's binding energies of gases were off from measurements by -0.1 to +0.1 eV for Sn, -1.2 to -0.3 eV for Ti, -1.1 to -0.3 eV for Cr, +0.3 to +0.4 eV for Fe and +0.2 to +0.9 eV for Co (at most 0.3%), and no other element was tested. A distance between such a line and another element's has that error too, and shifts between like compounds should be surer. On the molecules by which we chose the PAW files, r²SCAN's shifts differed on average from those of all-electron PySCF, whose whole core relaxes, by 0.03 eV for F (3%; 8 molecules; 0.01 eV in the final-state part alone), 0.04 eV for N (1%; 8 molecules; 0.02 eV in the final-state part alone), 0.04 eV for Ga (2%; 4 molecules; 0.29 eV in the final-state part alone) and 0.07 eV for As (3%; 3 molecules; 0.03 eV in the final-state part alone). In tests on a few insulators and semiconductors, a line moved by 0.03 eV on average and 0.16 at most with the holes twice as far apart, at the same coverage (21 holes, in PBEsol); by 0.03 eV on average and 0.10 at most with a thicker slab (9 holes, in PBEsol); by 0.01 eV on average and 0.08 at most with a finer k-mesh (15 holes, in PBEsol); by 0.03 eV on average and 0.13 at most with a cutoff of 600 eV and exact projectors (9 holes, in r²SCAN). Between our thin slabs of one compound, the distance of the substrate's own lines from each other varies by up to about 0.4 eV (0.7 in SrTiO₃). No shift of a surface species from a free molecule was checked against measurements, and such a one also has the error of the face's vacuum level. The lines are for this coverage, and include the field of the species in the other cells. In three PBEsol tests outside metals, a quarter of the coverage moved a line by 0.14 to 0.37 eV, or 14 to 27% of the species' change to the vacuum level. A line also depends on its structure: bonds 0.02 Å shorter moved one molecule's Hf 4f by 0.22 eV.", "substrate": {"about": "Its own lines are of a hole on one atom near the clean slab's middle, which is only 4 Å under its outermost atoms, moved by their initial-state shifts to the mean of that element's atoms there.", "binding_energy_eV": {"Ga 2p3/2": {"r²SCAN": 1121.82, "HSE06": 1121.84, "PBEsol": 1121.66}, "As 3d5/2": {"r²SCAN": 45.7, "HSE06": 45.74, "PBEsol": 45.76}}, "electronic_permittivity_in_the_slab's_middle_in_r²SCAN": 14.0, "change_of_the_vacuum_level_from_the_clean_face's_in_r²SCAN_eV": 0.65}, "lines": [{"line": "F 1s", "atom": "F1", "which_is": "F, bonded to Ga of the surface", "atoms_like_it_with_itself": 1, "bond_lengths_ang": {"surface Ga": [1.77]}, "height_over_the_clean_face's_outermost_heavy_atom_ang": 1.0, "binding_energy_eV": {"r²SCAN": 688.04, "HSE06": 687.92, "PBEsol": 688.1}, "shifts": [{"from": "free NF3's F bonded to N", "eV": {"r²SCAN": -6.75, "HSE06": -6.93, "PBEsol": -6.68}, "initial-state_part_in_r²SCAN_eV": -4.28, "final-state_part_in_r²SCAN_eV": -2.47}], "in_r²SCAN": {"bader_charge_without_and_with_the_hole_e": [-0.74, 0.0], "species'_gain_of_bader_electrons_with_the_hole": 0.29, "correction_for_the_hole's_images_already_included_eV": 2.2}}, {"line": "F 1s", "atom": "F2", "which_is": "F, bonded to Ga of the surface", "atoms_like_it_with_itself": 1, "bond_lengths_ang": {"surface Ga": [1.76]}, "height_over_the_clean_face's_outermost_heavy_atom_ang": 1.1, "binding_energy_eV": {"r²SCAN": 688.48, "HSE06": 688.38, "PBEsol": 688.49}, "shifts": [{"from": "free NF3's F bonded to N", "eV": {"r²SCAN": -6.32, "HSE06": -6.47, "PBEsol": -6.28}, "initial-state_part_in_r²SCAN_eV": -3.74, "final-state_part_in_r²SCAN_eV": -2.58}], "in_r²SCAN": {"bader_charge_without_and_with_the_hole_e": [-0.71, 0.01], "species'_gain_of_bader_electrons_with_the_hole": 0.29, "correction_for_the_hole's_images_already_included_eV": 2.22}}, {"line": "N 1s", "atom": "N3", "which_is": "N in FN, bonded to F, and to As and Ga of the surface", "atoms_like_it_with_itself": 1, "bond_lengths_ang": {"F": [1.41], "surface As": [1.77], "surface Ga": [2.02]}, "height_over_the_clean_face's_outermost_heavy_atom_ang": 0.4, "doubt": "Its energy was slow to settle, probably as electrons drifted into a level that the hole pulls down. So every functional's value may include some or all of that transfer, and a measured line may be split, or lie higher. ", "binding_energy_eV": {"r²SCAN": 404.04, "HSE06": 404.21, "PBEsol": 404.1}, "shifts": [{"from": "free NF3's N bonded to 3 F", "eV": {"r²SCAN": -10.17, "HSE06": -10.31, "PBEsol": -10.03}, "initial-state_part_in_r²SCAN_eV": -4.64, "final-state_part_in_r²SCAN_eV": -5.53}], "in_r²SCAN": {"bader_charge_without_and_with_the_hole_e": [-0.53, -0.6], "species'_gain_of_bader_electrons_with_the_hole": 0.83, "correction_for_the_hole's_images_already_included_eV": 1.93}}, {"line": "F 1s", "atom": "F4", "which_is": "F in FN, bonded to N", "atoms_like_it_with_itself": 1, "bond_lengths_ang": {"N": [1.41]}, "height_over_the_clean_face's_outermost_heavy_atom_ang": 1.8, "doubt": "Its energy was slow to settle, probably as electrons drifted into a level that the hole pulls down. So every functional's value may include some or all of that transfer, and a measured line may be split, or lie higher. ", "binding_energy_eV": {"r²SCAN": 690.01, "HSE06": 690.03, "PBEsol": 690.01}, "shifts": [{"from": "free NF3's F bonded to N", "eV": {"r²SCAN": -4.79, "HSE06": -4.82, "PBEsol": -4.76}, "initial-state_part_in_r²SCAN_eV": -1.15, "final-state_part_in_r²SCAN_eV": -3.64}], "in_r²SCAN": {"bader_charge_without_and_with_the_hole_e": [-0.32, 0.15], "species'_gain_of_bader_electrons_with_the_hole": 0.66, "correction_for_the_hole's_images_already_included_eV": 2.18}}, {"line": "Ga 2p3/2", "atom": "Ga5", "which_is": "surface Ga bonded to 2 As, and to F and N of the species", "atoms_like_it_with_itself": 1, "bond_lengths_ang": {"As": [2.43, 2.43], "species F": [1.77], "species N": [2.02]}, "height_over_the_clean_face's_outermost_heavy_atom_ang": -0.2, "binding_energy_eV": {"r²SCAN": 1121.75, "HSE06": 1121.79, "PBEsol": 1121.57}, "shifts": [{"from": "the substrate's own line", "eV": {"r²SCAN": -0.07, "HSE06": -0.05, "PBEsol": -0.09}, "initial-state_part_in_r²SCAN_eV": -0.73, "final-state_part_in_r²SCAN_eV": 0.66}], "in_r²SCAN": {"bader_charge_without_and_with_the_hole_e": [1.25, 1.34], "correction_for_the_hole's_images_already_included_eV": 2.0}}, {"line": "As 3d5/2", "atom": "As6", "which_is": "surface As bonded to Ga, and to N of the species", "atoms_like_it_with_itself": 1, "bond_lengths_ang": {"Ga": [2.49], "species N": [1.77]}, "height_over_the_clean_face's_outermost_heavy_atom_ang": 0.1, "doubt": "Its energy was slow to settle, probably as electrons drifted into a level that the hole pulls down. So every functional's value may include some or all of that transfer, and a measured line may be split, or lie higher. ", "binding_energy_eV": {"r²SCAN": 46.46, "HSE06": 46.74, "PBEsol": 46.44}, "shifts": [{"from": "the substrate's own line", "eV": {"r²SCAN": 0.77, "HSE06": 1.0, "PBEsol": 0.68}, "initial-state_part_in_r²SCAN_eV": 1.01, "final-state_part_in_r²SCAN_eV": -0.24}], "in_r²SCAN": {"bader_charge_without_and_with_the_hole_e": [0.4, 0.22], "correction_for_the_hole's_images_already_included_eV": 1.92}}, {"line": "Ga 2p3/2", "atom": "Ga7", "which_is": "surface Ga bonded to 2 As, and to F of the species", "atoms_like_it_with_itself": 1, "bond_lengths_ang": {"As": [2.39, 2.39], "species F": [1.76]}, "height_over_the_clean_face's_outermost_heavy_atom_ang": -0.3, "binding_energy_eV": {"r²SCAN": 1122.2, "HSE06": 1122.31, "PBEsol": 1121.97}, "shifts": [{"from": "the substrate's own line", "eV": {"r²SCAN": 0.38, "HSE06": 0.47, "PBEsol": 0.32}, "initial-state_part_in_r²SCAN_eV": -0.13, "final-state_part_in_r²SCAN_eV": 0.51}], "in_r²SCAN": {"bader_charge_without_and_with_the_hole_e": [1.03, 1.03], "correction_for_the_hole's_images_already_included_eV": 2.02}}], "agreement_of_the_functionals": {"shifts_whose_sign_they_agree_on": 6, "shifts_whose_sign_they_disagree_on": 0, "other_shifts_within_0.1_eV_of_zero_in_one_or_more": 1, "their_mean_span": "0.19 eV, or 4% of the shifts' mean size"}, "clean_face's_top_atoms'_binding_energies_in_r²SCAN_eV": ["As bonded to 3 Ga, 0.0 Å deep: 45.49", "Ga bonded to 3 As, 0.7 Å deep: 1122.11"], "structure": {"about": "In Å, with z along the outward normal. The atoms with lines are numbered, and the rest of the species and the slab's nearest atoms follow.", "cell_ang": [[11.98, 0.0, 0.0], [0.0, 11.295, 0.0], [0.0, 0.0, 21.0]], "atoms": ["F1 0.00 0.00 0.00", "F2 4.67 0.32 0.12", "N3 1.96 2.11 -0.58", "F4 2.07 1.73 0.77", "Ga5 0.25 1.25 -1.23", "As6 3.13 3.40 -0.93", "Ga7 5.14 1.19 -1.33", "As 4.63 -0.11 -3.28", "As 6.65 3.01 -0.98", "As 0.65 -0.06 -3.24", "As -1.41 3.00 -0.98", "Ga 2.66 4.15 -3.26", "As -1.37 -2.72 -0.99", "As 4.66 5.58 -3.26", "Ga -3.34 1.77 -1.66"]}, "run_times": ["the ground state of a slab in VASP, in PBEsol and then r²SCAN, with its answer to a field (64 atoms): 743 s on 16 vCPUs (AMD EPYC).", "the ground state of a slab in VASP, in PBEsol and then r²SCAN and then HSE06 (64 atoms): 1,420 s on 16 vCPUs (AMD EPYC).", "a core hole of a slab in VASP, in PBEsol and then r²SCAN, 7 runs (64 atoms): 360 to 497 s each on 16 vCPUs (AMD EPYC, Intel Xeon).", "a core hole of a slab in VASP, in PBEsol and then r²SCAN and then HSE06, 7 runs (64 atoms): 671 to 1,268 s each on 16 vCPUs (AMD EPYC, Intel Xeon).", "a core hole of a slab in VASP, in r²SCAN, 2 runs (64 atoms): 487 to 560 s each on 16 vCPUs (AMD EPYC).", "a core hole of a slab in VASP, in r²SCAN and then HSE06, 2 runs (64 atoms): 1,088 to 1,210 s each on 16 vCPUs (AMD EPYC, Intel Xeon)."]}